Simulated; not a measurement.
{"formula": "Na3Sn2ClF6", "space_group": "R-3c", "property": "band gap under pressure", "method": {"name": "r²SCAN, from cells of slightly less and more volume with the shape and atoms relaxed, at 0 K", "program": "dft", "known_error": "In our tests of r²SCAN on nine mostly stiff crystals without moments, the gap's dE/d ln V was on average 1.0 eV from the measured one and its dE/dP 7 meV per GPa, though a soft crystal's error per GPa can be many times that."}, "notes": ["The slopes leave out spin–orbit coupling, which can change them.", "The remaining notes are on the crystal's structure and ground state.", "The gap of a halide in r²SCAN is typically 25 to 35% too narrow, by our tests."], "structure": {"cell": {"a": 5.722, "c": 42.993}, "sites": [["Na", "6b", 0, 0, 0], ["Na", "12c", 0, 0, 0.1844], ["Sn", "12c", 0, 0, 0.1081], ["Cl", "6a", 0, 0, 0.25], ["F", "36f", 0.0434, 0.418, 0.3069]], "relaxed_in": "r²SCAN", "starting_structure": "a calculated one from the Materials Cloud three-dimensional crystals database, as copied in the data set Massive Atomic Diversity"}, "values": {"gap_slope_with_pressure_meV_per_GPa": -110, "gap_slope_with_log_volume_eV": 2.49, "least_direct_gap_slope_with_log_volume_eV": 2.23, "hydrostatic_bulk_modulus_GPa": 22.7}, "ground_state": {"method": "r²SCAN", "program": "dft", "energy_above_hull_meV_per_atom": 0, "band_gap_eV": 3.66, "band_gap_with_spin_orbit_eV": 3.64, "magnetic_order": "none"}, "notes_on_the_results": {"notes": ["With 2% less and more volume (steps of 0.02 in ln V), and the shape and atoms relaxed, the pressure changes by +0.48 and −0.43 GPa, which is a bulk modulus of 22.7 GPa. Each 1% of volume changes a by 0.26% and c by 0.48%.", "The r²SCAN gap changes by −50 meV when squeezed and by +49 meV when stretched, so dE/d ln V is 2.49 eV and dE/dP is −109.6 meV per GPa.", "The least direct gap changes by −45 meV when squeezed and by +44 meV when stretched, so its dE/d ln V is 2.23 eV and its dE/dP is −98.3 meV per GPa."]}, "run_times": {"this_property": ["r²SCAN relaxation in a fixed cell, 5 runs (24 atoms, 100 k-points): from 9 s (2 steps) to 15 s (4 steps) on 16 vCPUs (AMD EPYC), summing to 58 s.", "r²SCAN single point with band energies, 3 runs (24 atoms, bands at 19 k-points): from 7 s (25 k-points) to 8 s (32 k-points) on 16 vCPUs (AMD EPYC), summing to 23 s.", "Together these used 22 vCPU-minutes."]}}